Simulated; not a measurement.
{"formula": "Na2BaBr4", "space_group": "Cmcm", "property": "effective masses", "method": {"name": "r²SCAN+rVV10 without spin–orbit coupling or phonons, as the bare bands' conductivity masses, averaged over each edge's carriers at 300 K", "program": "The DFT code and BoltzTraP2 26.3.1", "known_error": "In our tests against HSE06 with spin–orbit coupling, r²SCAN's mean masses were 8% off for the electrons of 12 semiconductors and 13% off for the holes of nine, which were mostly too light."}, "notes": ["A carrier's mass is the harmonic mean over directions.", "The distance to the next band is the least at one k-point, among the states within 0.1 eV of the edge.", "Coordinates of k are in the reciprocal axes of the conventional cell.", "The remaining notes are on the crystal's structure and ground state.", "The gap of a halide in r²SCAN+rVV10 is typically 25 to 35% too narrow, by our tests."], "structure": {"cell": {"a": 4.375, "b": 13.616, "c": 14.152}, "sites": [["Na", "8f", 0, 0.3702, 0.0607], ["Ba", "4c", 0, 0.1136, 0.25], ["Br", "4a", 0, 0, 0], ["Br", "4c", 0, 0.4424, 0.25], ["Br", "8f", 0, 0.2735, 0.6174]], "relaxed_in": "r²SCAN+rVV10", "starting_structure": "a calculated one from the Alexandria database"}, "values": {"electron_mass_mₑ": 0.68, "electron_masses_by_direction_mₑ": {"along a": 0.47, "along b": 0.77, "along c": 1.0}, "electron_density_of_states_mass_mₑ": 0.7, "effective_density_of_conduction_states_at_300_K_per_cm3": 1.5e+19, "conduction_bottom_at": "zone-boundary point k = (0, 1, 0)", "distance_to_the_next_conduction_band_eV": 0.16, "hole_mass_mₑ": 2.4, "hole_masses_by_direction_mₑ": {"along c": 1.6, "along b": 2.7, "along a": 4.2}, "hole_density_of_states_mass_mₑ": 2.5, "effective_density_of_valence_states_at_300_K_per_cm3": 9.7e+19, "valence_top_at": "Γ", "distance_to_the_next_valence_band_eV": 0.0}, "ground_state": {"method": "r²SCAN+rVV10", "program": "dft", "energy_above_hull_meV_per_atom": 35, "magnetic_order": "none"}, "run_times": {"this_property": ["r²SCAN+rVV10 single point with band energies, 6 runs (14 atoms, 24 k-points): from 9 s (bands at 244 k-points) to 26 s (bands at 320 k-points) on 16 vCPUs, summing to 80 s.", "BoltzTraP2, band interpolation and Boltzmann transport (14 atoms, 9 bands, 436 irreducible k-points): 16 s on 4 vCPUs (AMD EPYC).", "Together these used 22 vCPU-minutes."]}}